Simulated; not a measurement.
{"guest": "Rh", "face": "Pd(100)", "about": "Rh in place of Pd, from the face inwards. That bears on whether it gathers at the face of a growing film of Pd, or is buried in it.", "method": "Plane-wave PAW DFT in VASP 6.6.1, with its usual datasets at 450 eV. rev-vdW-DF2 made the structures, from the proposals of the learned potential PET-MAD. RPBE, BEEF-vdW and r²SCAN+rVV10 are single points on those, with all lengths scaled to each one's own lattice. The face is an ideal one, in a small cell with no other defect, and energies are electronic unless they say otherwise. The slab is Pd48, 9.7 Å thick with its lowest 16 atoms held, in a cell of 0.61 nm² by 23.3 Å. Its k-mesh is 3×3 for structures and 5×5 for energies, which are extrapolated from a Gaussian smearing of 0.2 eV, and have a dipole correction. The slab's runs have no spin, and each state was tested for a magnet from one start in rev-vdW-DF2. Against rev-vdW-DF2's, lengths are +1.8% in RPBE, +1.8% in BEEF-vdW, -0.3% in r²SCAN+rVV10. The guest is counted from solid Rh, and the atom that it replaces from solid Pd.", "search": "One Pd atom was replaced in each of 3 of its planes. At each site, PET-MAD relaxed 32 starts up to 1.5 Å off the site, and DFT the lowest one or two that stayed within 2.4 Å of it and left the other atoms on theirs. Any structure in which whole planes of the film had slid was set aside, even if lower, since these values are for the unfaulted film. The guest may be lower between the atoms, on top of the face, or where a neighbour has filled the site, none of which is sought here, and nor is any barrier.", "known_errors": ["Our check against measurements, mostly quoted ones, had only lone atoms in pure metals, with no halogen and only two on a lattice site. It added the interstitials' zero-point energies. For the deepest H's energy against the enthalpy of solution in the bulk, in 14 cases (H), rev-vdW-DF2 was off by a mean 0.11 eV (24% of their mean size), and by 21% in the changes between them, which met our mark. The first figure is 42% in RPBE, 52% in BEEF-vdW and 23% in r²SCAN+rVV10. For the face's state against the deepest, beside the enthalpy of segregation, in 15 cases (C, S, Si and H), rev-vdW-DF2 was off by a mean 0.29 eV (23% of their mean size), and by 56% in the changes between them, which missed our mark. The first figure is 25% in RPBE, 25% in BEEF-vdW and 30% in r²SCAN+rVV10. Those on a lattice site were off by 0.70 eV (50%) and 0.75 eV (79%), against measurements that we had marked beforehand as weak.", "In random samples, the differences between a case's states and tops moved by a mean 0.01 eV (1% of their mean size) and at most 0.10 eV, in 174 cases, with two more k-points each way in rev-vdW-DF2. Lone atoms' formation energies then moved by a mean 0.01 eV (1% of their mean size) and at most 0.14 eV, in 171 cases. The Bader charges' grid wasn't tested.", "Our DFT code, a second code with its own datasets, differed on the energies between states and tops by a mean 0.02 eV (1% of their mean size) and at most 0.14 eV, in 122 cases, and in r²SCAN+rVV10 by a mean 0.02 eV (1% of their mean size) and at most 0.15 eV, in 122 cases. It didn't repeat the formation energies.", "On lattice sites, a larger slab moved those differences in rev-vdW-DF2 by a mean 0.11 eV (13% of their mean size) and at most 0.53 eV, in 18 cases, and the formation energies by a mean 0.09 eV (5% of their mean size) and at most 0.59 eV, in 20 cases.", "Between the atoms, a larger slab moved those differences in rev-vdW-DF2 by a mean 0.08 eV (4% of their mean size) and at most 0.37 eV, in 9 cases, and the formation energies by a mean 0.05 eV (4% of their mean size) and at most 0.20 eV, in 9 cases.", "With three times the starts, on the same potential, 1 of 119 states and 1 of 15 tops were new or over 0.05 eV lower."], "sites": [{"site_under_the_outermost_atoms_Å": 0.0, "the_guest_lies": "in the site", "formation_energy_eV": {"rev-vdW-DF2": 0.63, "RPBE": 0.63, "BEEF-vdW": 0.64, "r²SCAN+rVV10": 0.67, "range": "0.04 eV, 6% of their mean size", "signs": "agree"}, "energy_over_that_at_3.9_Å_eV": {"rev-vdW-DF2": 0.38, "RPBE": 0.37, "BEEF-vdW": 0.37, "r²SCAN+rVV10": 0.4, "range": "0.03 eV, 8% of their mean size", "signs": "agree"}, "in_rev-vdW-DF2": {"move_off_the_site_Å": 0.15, "height_over_the_clean_face's_outermost_atoms_Å": -0.15, "nearest_neighbours_Å": {"Pd": [2.65, 2.65, 2.66, 2.66, 2.71, 2.71, 2.71, 2.71]}, "bader_charge_e": 0.07, "largest_move_of_a_film_atom_Å": 0.06, "it_and_its_neighbours_Å": "Rh 0.00 0.00 -0.15; Pd 1.96 0.00 -1.94; Pd -1.96 0.00 -1.94; Pd 0.00 -1.96 -1.95; Pd 0.00 1.96 -1.95; Pd 1.91 1.91 0.02; Pd -1.91 -1.91 0.02; Pd 1.91 -1.91 0.02; Pd -1.91 1.91 0.02"}}, {"site_under_the_outermost_atoms_Å": 1.9, "the_guest_lies": "in the site", "formation_energy_eV": {"rev-vdW-DF2": 0.27, "RPBE": 0.27, "BEEF-vdW": 0.3, "r²SCAN+rVV10": 0.29, "range": "0.03 eV, 11% of their mean size", "signs": "agree"}, "energy_over_that_at_3.9_Å_eV": {"rev-vdW-DF2": 0.01, "RPBE": 0.01, "BEEF-vdW": 0.02, "r²SCAN+rVV10": 0.02, "range": "0.01 eV, of values near zero", "signs": "too near zero to tell"}, "in_rev-vdW-DF2": {"move_off_the_site_Å": 0.01, "height_over_the_clean_face's_outermost_atoms_Å": -1.94, "nearest_neighbours_Å": {"Pd": [2.72, 2.72, 2.72, 2.72, 2.74, 2.74, 2.74, 2.74, 2.76, 2.76, 2.76, 2.76]}, "bader_charge_e": 0.14, "largest_move_of_a_film_atom_Å": 0.03, "it_and_its_neighbours_Å": "Rh 0.00 0.00 -1.94; Pd 0.00 -1.93 -0.02; Pd 0.00 1.93 -0.02; Pd 1.93 0.00 -0.02; Pd -1.93 0.00 -0.02; Pd -1.94 0.00 -3.87; Pd 0.00 1.94 -3.87; Pd 0.00 -1.94 -3.87; Pd 1.94 0.00 -3.87; Pd 1.95 1.95 -1.94; Pd -1.95 1.95 -1.94; Pd 1.95 -1.95 -1.94; Pd -1.95 -1.95 -1.94"}}, {"site_under_the_outermost_atoms_Å": 3.9, "the_guest_lies": "in the site", "formation_energy_eV": {"rev-vdW-DF2": 0.25, "RPBE": 0.26, "BEEF-vdW": 0.28, "r²SCAN+rVV10": 0.27, "range": "0.03 eV, 11% of their mean size", "signs": "agree"}, "in_rev-vdW-DF2": {"move_off_the_site_Å": 0.0, "height_over_the_clean_face's_outermost_atoms_Å": -3.88, "nearest_neighbours_Å": {"Pd": [2.74, 2.74, 2.74, 2.74, 2.74, 2.74, 2.74, 2.74, 2.75, 2.75, 2.75, 2.75]}, "bader_charge_e": 0.11, "largest_move_of_a_film_atom_Å": 0.03, "it_and_its_neighbours_Å": "Rh 0.00 0.00 -3.88; Pd -1.94 0.00 -1.95; Pd 0.00 -1.94 -1.95; Pd 1.94 0.00 -1.95; Pd 0.00 1.94 -1.95; Pd 1.94 1.94 -3.89; Pd -1.94 1.94 -3.89; Pd 1.94 -1.94 -3.89; Pd -1.94 -1.94 -3.89; Pd -1.94 0.00 -5.83; Pd 1.94 0.00 -5.83; Pd 0.00 -1.94 -5.83; Pd 0.00 1.94 -5.83"}}], "run_times": ["rev-vdW-DF2 single points on a crystal at several volumes in VASP, 2 runs (1 atoms): 361 to 374 s each on 16 vCPUs (AMD EPYC).", "RPBE single points on a crystal at several volumes in VASP, 2 runs (1 atoms): 25 to 28 s each on 16 vCPUs (AMD EPYC, Intel Xeon).", "BEEF-vdW single points on a crystal at several volumes in VASP, 2 runs (1 atoms): 225 to 242 s each on 16 vCPUs (Intel Xeon).", "r²SCAN+rVV10 single points on a crystal at several volumes in VASP, 2 runs (1 atoms): 82 to 84 s each on 16 vCPUs (AMD EPYC).", "a search with the learned potential PET-MAD, 4 runs (48 atoms): 42 to 59 s each on 16 vCPUs (AMD EPYC, Intel Xeon).", "rev-vdW-DF2 relaxation of a slab in VASP, with the learned potential PET-MAD choosing the steps, 5 runs (48 atoms): 489 to 585 s each on 16 vCPUs (AMD EPYC, Intel Xeon).", "rev-vdW-DF2 single point on a slab in VASP, with Bader's charges by critic2, 4 runs (48 atoms): 462 to 825 s each on 16 vCPUs (AMD EPYC, Intel Xeon).", "RPBE, BEEF-vdW and r²SCAN+rVV10 single points on a slab in VASP, 4 runs (48 atoms): 1,678 to 3,314 s each on 16 vCPUs (AMD EPYC, Intel Xeon).", "rev-vdW-DF2 test for spin in VASP, 4 runs (48 atoms): 1,107 to 1,555 s each on 16 vCPUs (AMD EPYC, Intel Xeon)."]}